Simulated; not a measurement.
{"formula": "YbNiGa4", "space_group": "Cmcm", "property": "orbital make-up of the electronic states", "method": {"name": "r²SCAN, with Löwdin's projections of the states", "program": "our DFT code", "known_error": "In our tests on 61 crystals, our DFT code and VASP agreed within 0.05 eV on a centre and 1 point on a share nine times in ten, but another choice of orbitals often changes a share by 10 to 60% of itself, and typically moves a centre by 0.1 eV, or by 0.3 for an early metal's d and 0.7 for a metal's p."}, "notes": ["Our DFT code projects the states on free atoms' orbitals, made orthogonal by Löwdin's method, and our own script averages over energy, so counts and shares are approximate.", "A shell's centre is the mean energy of the middle 80% of its filled states, over all its element's atoms, and its marks are the means around their 10% and 90% points. Its count includes its share of the bonds, so a formally empty shell has one too.", "Energies are from the Fermi level, and states are counted down to −12 eV, or −17 for Yb 5d, Ga 4s and Ga 4p. A shell may have gaps between its marks, so its centre is a mean and needn't be a level. Weight in a distant band can pull a mark far out, and the centre too.", "Densities of states are of both spins, and are converged to about 5%, except beside narrow peaks and in dips. Those at the Fermi level are averaged over about 0.1 eV, so beside a steep edge they take in its tail.", "The rest of the states lies in shells that aren't named, such as most elements' outer s, or in no orbital, as between the atoms. Most metals' empty p shells aren't projected on, so their neighbours' counts and shares take in part of that weight.", "The d shell of Yb is wide enough to take in part of the neighbours' states, so its weight in the filled states and at the Fermi level can be too high.", "These states are calculated without spin–orbit coupling, which would split Yb 4f.", "The remaining notes are on the crystal's structure and ground state.", "r²SCAN binds trivalent Yb too weakly, by about 0.6 eV for each Yb atom beyond its usual error, and divalent YbCl₂ by 0.4, in our tests against measurement. It also puts Yb's filled 4f levels too high, which narrows the gap of a compound of divalent Yb or closes it."], "structure": {"cell": {"a": 4.066, "b": 15.254, "c": 6.43}, "sites": [["Yb", "4c", 0, 0.3802, 0.25], ["Ni", "4c", 0, 0.7221, 0.25], ["Ga", "4a", 0, 0, 0], ["Ga", "4c", 0, 0.5704, 0.25], ["Ga", "8f", 0, 0.1863, 0.0497]], "relaxed_in": "r²SCAN", "starting_structure": "a calculated one from the Materials Project"}, "values": {"filled_shells": {"Yb 5d": {"electrons_per_atom": 2.2, "centre_eV": -3.73, "lower_mark_eV": -8.7, "upper_mark_eV": -0.7}, "Yb 4f": {"electrons_per_atom": 13.7, "centre_eV": -0.46, "lower_mark_eV": -0.6, "upper_mark_eV": -0.4}, "Ni 3d": {"electrons_per_atom": 8.9, "centre_eV": -2.34, "lower_mark_eV": -3.6, "upper_mark_eV": -1.2}, "Ga 4s": {"electrons_per_atom": 1.0, "centre_eV": -6.5, "lower_mark_eV": -10.0, "upper_mark_eV": -2.5}, "Ga 4p": {"electrons_per_atom": 2.0, "centre_eV": -3.62, "lower_mark_eV": -8.4, "upper_mark_eV": -0.8}}, "states_at_the_fermi_level_per_eV_per_atom": 0.37, "mean_states_per_eV_per_atom_in_ranges_from_the_fermi_level": {"−1.5 to 0 eV": 1.95, "−0.3 to 0 eV": 0.53, "0 to 0.3 eV": 0.34, "0 to 1.5 eV": 0.32}, "shares_at_the_fermi_level_percent": {"Yb 4f": 33, "Ga 4p": 32, "Ni 3d": 12, "Yb 5d": 11, "Ga 4s": 9, "the rest": 3}, "states_at_the_fermi_level_per_eV_per_atom_of_its_element": {"Yb 5d": 0.25, "Yb 4f": 0.72, "Ni 3d": 0.27, "Ga 4s": 0.048, "Ga 4p": 0.18}}, "ground_state": {"method": "r²SCAN", "program": "our DFT code", "energy_above_hull_meV_per_atom": 0, "magnetic_order": "none"}, "notes_on_the_results": {"notes": ["Within 1.5 eV of the Fermi level the density of states, per eV and atom and averaged over about 0.1 eV, is highest (9.38) at −0.45 eV. It stays above half of that from −0.58 to −0.33 eV. Within 1.5 eV of the Fermi level it is lowest (0.26) at +0.65 eV.", "The remaining notes are on the crystal's structure and ground state.", "Spin–orbit coupling takes the ground state's density of states at the Fermi level from 0.37 to 0.50 per eV per atom."]}, "run_times": {"this_property": ["Our DFT code, r²SCAN single point with density of states (12 atoms, 486 k-points, 2,890-point k-mesh for the density of states): 65 s on 16 vCPUs (AMD EPYC)."]}}